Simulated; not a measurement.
{"formula": "ZrSn2O6", "space_group": "P-31m", "property": "large polarons", "method": {"name": "r²SCAN, by Fröhlich's model and Feynman's solution of it, from the band masses, the Born charges and the vibrations at Γ", "program": "dft", "known_error": "In our tests on six simple semiconductors and halides, the electrons' coupling lay within 20% of the value that follows from measurements in five (listed by Devreese, arXiv:cond-mat/0004497) and was half of it in CuCl (whose measured phonon we took from memory), and holes, edges of d or f bands and compounds of Pb, Bi or Po weren't tested."}, "notes": ["Spin–orbit coupling is left out. Where an edge is made of the levels of Sn, other than s levels, it can change that carrier's mass severalfold, and the other values change with the mass.", "Masses are in electron masses, at the polar phonons' energy from each band edge, and α is the Fröhlich coupling. The model leaves out short-range forces, which can trap a carrier whatever its α.", "The remaining notes are on the crystal's structure and ground state.", "The gap in r²SCAN is typically 20 to 30% too narrow, by our tests."], "values": {"electron_frohlich_coupling": 1.5, "electron_polaron_binding_meV": 118, "electron_polaron_mass_m_e": 0.54, "hole_frohlich_coupling": null, "hole_polaron_binding_meV": null, "hole_polaron_mass_m_e": null, "mean_longitudinal_polar_phonon_meV": 77}, "structure": {"cell": {"a": 5.266, "c": 4.579}, "sites": [["Zr", "1a", 0, 0, 0], ["Sn", "2d", "1/3", "2/3", 0.5], ["O", "6k", 0.3358, 0, 0.2594]], "relaxed_in": "r²SCAN", "starting_structure": "a calculated one from the Alexandria database"}, "ground_state": {"method": "r²SCAN", "program": "dft", "energy_above_hull_meV_per_atom": 99, "magnetic_order": "none"}, "notes_on_the_results": {"notes": ["ε∞ is 4.33 and ε₀ is 17.9, and 1/ε∞ − 1/ε₀, as a mean over directions, is 0.175. The longitudinal polar modes that screen most lie between 43 and 88 meV.", "Electrons, at Γ: the conductivity mass is 0.41, and α uses ⟨√m⟩² = 0.41. Summed over the polar modes, α is 1.50, and with a mean phonon of 77 meV the length √(ħ/2mω) is 11.0 Å. The polaron is bound by 118 meV, and its mass is 0.54.", "Holes, at Γ: the conductivity mass is 2.2, and α uses ⟨√m⟩² = 4.4. Summed over the polar modes, α is 4.86, and with a mean phonon of 77 meV the length √(ħ/2mω) is 3.3 Å. The polaron is bound by 404 meV, and its mass is 500. With the band's anisotropy, the coupling is taken to add to the polaron's mass as α = 11.51 would in a round band. By direction and band, the masses run from about 0.49 to 26 or more, so one mass stands for them only roughly. The polaron's mass is unsure, since at so strong a coupling it rises steeply with any error in α, and the carrier may trap itself. None of these numbers for the holes counts as a value, since in r²SCAN another valley at A, or a flat stretch of the band, lies within 0.05 eV of their edge, and the model leaves that out."]}, "run_times": {"this_property": ["r²SCAN DFPT Γ-point phonons, permittivity and Born charges with their ground state (9 atoms, 96 k-points, further k-points of its own for the field's response): 20 s on 16 vCPUs (AMD EPYC).", "r²SCAN single point with band energies, 3 runs (9 atoms, 96 k-points): from 6 s (bands at 24 k-points) to 7 s (bands at 56 k-points) on 4 vCPUs (AMD EPYC), summing to 19 s.", "Together these used 6.6 vCPU-minutes."]}}